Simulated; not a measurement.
{"formula": "LaCu2PuO2S2", "space_group": "P4mm", "property": "magnetic ground state among collinear orders", "method": {"name": "r²SCAN", "program": "dft", "known_error": "On compounds of Ce, Yb and the actinides in our tests, it told rightly whether a magnet has a net moment or is an antiferromagnet in 29 of 41, and gave moments to 30 of 43 that have no magnetic order."}, "notes": ["The moments are spins alone, and a site's is that within a sphere whose radius is about 0.4 of its atom's shortest bond.", "A partly filled 5f shell has several states in r²SCAN, and a calculation can end in one that is up to 0.1 eV per atom above the lowest, with another gap and another ranking of the magnetic orders.", "The moments on plutonium are the spins alone, without the orbital moment, which opposes the spin and is usually as large or larger. The real moments on plutonium, and their order, may be quite different, or they may vanish. With five 5f electrons plutonium's real moment is about 1 μB at most, and with six it is zero, so a larger spin here doesn't mean a larger real moment.", "r²SCAN puts the filled 5f levels of plutonium too high and the empty ones too low, so the real gap may be much wider than r²SCAN's."], "caution": "Some of these results are doubtful; see the notes after them.", "values": {"magnetic_order": "ferromagnetic", "kind_of_order_is_decided_in_this_method": false, "net_moment_μB_per_formula_unit": 5.0, "magnetisation_T": 0.44, "site_moments_μB": {"Pu": 4.31, "O": -0.02}, "list_of_orders_from_another_structure_or_filling": [{"order": "spins opposed in 1/4 of the Pu–Pu pairs at 3.93 Å and all at 8.48 Å", "energy_meV_per_magnetic_atom": -97}, {"order": "spins opposed in half of the Pu–Pu pairs at 3.93 Å and half at 8.48 Å", "energy_meV_per_magnetic_atom": -25}, {"order": "spins opposed in half of the Pu–Pu pairs at 3.93 Å and none at 8.48 Å", "energy_meV_per_magnetic_atom": -25}, {"order": "spins opposed in half of the Pu–Pu pairs at 3.93 Å and all at 8.48 Å", "energy_meV_per_magnetic_atom": -25}, {"order": "parallel spins", "energy_meV_per_magnetic_atom": 0}, {"order": "spins opposed in all of the Pu–Pu pairs at 3.93 Å and all at 8.48 Å", "energy_meV_per_magnetic_atom": 213}]}, "structure": {"cell": {"a": 3.929, "c": 8.49}, "sites": [["La", "1a", 0, 0, 0], ["Cu", "2c", 0.5, 0, 0.3569], ["Pu", "1b", 0.5, 0.5, 0.7017], ["O", "2c", 0.5, 0, 0.8454], ["S", "1a", 0, 0, 0.5148], ["S", "1b", 0.5, 0.5, 0.1902]], "relaxed_in": "r²SCAN", "starting_structure": "a calculated one from the Open Quantum Materials Database"}, "ground_state": {"method": "r²SCAN", "program": "dft", "energy_above_hull_meV_per_atom": 47}, "notes_on_the_results": {"notes": ["By their coarse meshes of k-points, the list's energies can be several meV off.", "The magnetic order is undecided, since the lowest states are too close to rank with confidence. One of them has opposed spins and no net moment, and the values are for another.", "This is the lowest state found from eight collinear starts. The list's distances and energies, per Pu, are from rougher runs with fewer k-points, on the structure to which parallel spins first relaxed. With the two compared states relaxed and with the full k-points, the best other state lies 0.7 meV per Pu higher. The gap depends on the order: in r²SCAN and on the same k-points, another state, with opposed spins and no net moment, has a gap that is 0.10 eV wider. The list leaves out further states, from +1.1 up.", "Parallel spins gain 116 meV per Pu by a distortion that changes the crystal's symmetry, to which an opposed order led, and the comparison allows for that. Much of that gain may come from another filling of the f orbitals, and not from the atoms' moves.", "A distortion to a lower symmetry shifts atoms by up to 0.02 Å, which is averaged out in the structure that is given. Before that averaging, Pu has 4 O (1 at 2.30, 2 at 2.31 and 1 at 2.33 Å).", "The list is from before parallel spins gained 116 meV per Pu, so its differences hold much of that gain, and aren't couplings of the spins.", "A further run with spin–orbit coupling isn't counted, since we couldn't show that it has the same state of the electrons.", "The bands are those of the cell of 32 atoms that gives the energy. It is made of copies or near copies of a smaller one, of 8 atoms, but a fresh run in that ended 8.3 meV per atom higher, with a gap of 0.58 eV on its own k-mesh. Such a difference can come from another state of the electrons, from a slight distortion that is lost, or from the k-mesh.", "A further start on the same structure and k-points, with the DFT code's light search for a lower state, ended at the same energy. That search tries few states, and is no full test of this one's stability, so there may be a lower one, with other bands."]}}